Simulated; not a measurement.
{"formula": "YRhIn", "space_group": "P-62m", "property": "phonon spectrum", "method": {"name": "harmonic phonons by finite displacements in r²SCAN", "program": "Our DFT code for the forces and phonopy 4.13 for the interpolation, with our own scripts for the force constants and sums", "known_error": "In our tests of r²SCAN, 11 of 136 crystals with a measured structure had an imaginary mode, and in 7 crystals whose lowest mode was at 20i to 73i cm⁻¹, VASP's lay within 9 cm⁻¹ of it."}, "notes": ["The force constants are from frozen waves at 4 distinct wavevectors, on a superlattice that is at least 7 Å across. The softest waves were calculated again with more k-points.", "The electrons are smeared by 0.15 eV, which weakens any anomaly that comes from the Fermi surface.", "The zone's boundary is listed only where a wave doubles the cell.", "In a metal an imaginary mode can depend on the functional: in our test on a compound without moments, one of about 70i cm⁻¹ in r²SCAN was a real 75 in PBEsol.", "The k-points can move a metal's low modes far: in our tests a denser mesh raised one by half in one metal, and made a large imaginary one real in another.", "The dispersion's lines are in the reciprocal axes of the conventional cell, and run from Γ up to the wave that doubles the primitive cell. A point with * is interpolated, which is least sure for the lowest branches, and can make a real mode imaginary. On a superlattice under 10 Å across, a low mode with * can be off by half or more, as one was in our test of HfVGe.", "A negative frequency is an imaginary one.", "The remaining notes are on the crystal's structure and ground state.", "A real form can lie above another if it is made at high pressure or temperature. DFT can also misrank two forms, as r²SCAN puts rutile above anatase, and hcp Co above bcc."], "caution": "Some of these results are doubtful; see the notes after them.", "structure": {"cell": {"a": 7.484, "c": 3.921}, "sites": [["Y", "3f", 0.407, 0, 0], ["Rh", "1a", 0, 0, 0], ["Rh", "2d", "1/3", "2/3", 0.5], ["In", "3g", 0.7443, 0, 0.5]], "relaxed_in": "r²SCAN", "starting_structure": "a calculated one from the Materials Project"}, "values": {"has_imaginary_modes": true, "most_imaginary_frequency_cm-1": -21, "most_imaginary_at": "L", "highest_frequency_cm-1": 197, "optical_frequencies_at_gamma_cm-1": [72, 72, 93, 95, 95, 99, 101, 105, 116, 116, 125, 125, 130, 130, 130, 131, 131, 156, 156, 163, 163, 168, 180, 184], "frequencies_at_zone_boundary_cm-1": {"L": [-21, 55, 59, 75, 84, 89, 91, 92, 93, 98, 103, 107, 111, 118, 119, 125, 126, 128, 136, 142, 148, 155, 161, 162, 164, 173, 196], "M": [43, 50, 60, 70, 74, 87, 92, 96, 104, 107, 107, 109, 112, 123, 123, 129, 131, 137, 137, 139, 144, 145, 153, 166, 174, 176, 184], "A": [47, 59, 59, 68, 80, 80, 94, 96, 96, 101, 101, 112, 112, 112, 115, 127, 127, 128, 135, 135, 139, 144, 165, 165, 173, 173, 191]}, "dispersion_cm-1": {"(ζ, 0, 0)": {"ζ = 0": [0, 0, 0, 72, 72, 93, 95, 95, 99, 101, 105, 116, 116, 125, 125, 130, 130, 130, 131, 131, 156, 156, 163, 163, 168, 180, 184], "ζ = 1/4*": [22, 32, 52, 66, 75, 88, 92, 98, 100, 106, 108, 110, 112, 123, 124, 128, 129, 131, 136, 140, 148, 151, 161, 166, 167, 179, 184], "ζ = 1/2": [43, 50, 60, 70, 74, 87, 92, 96, 104, 107, 107, 109, 112, 123, 123, 129, 131, 137, 137, 139, 144, 145, 153, 166, 174, 176, 184]}, "(ζ, ζ, 0)": {"ζ = 0": [0, 0, 0, 72, 72, 93, 95, 95, 99, 101, 105, 116, 116, 125, 125, 130, 130, 130, 131, 131, 156, 156, 163, 163, 168, 180, 184], "ζ = 1/3*": [52, 52, 62, 67, 77, 77, 97, 97, 105, 108, 108, 112, 118, 118, 127, 127, 127, 129, 139, 143, 143, 146, 146, 170, 174, 174, 184], "ζ = 1/2": [43, 50, 60, 70, 74, 87, 92, 96, 104, 107, 107, 109, 112, 123, 123, 129, 131, 137, 137, 139, 144, 145, 153, 166, 174, 176, 184]}, "(0, 0, ζ)": {"ζ = 0": [0, 0, 0, 72, 72, 93, 95, 95, 99, 101, 105, 116, 116, 125, 125, 130, 130, 130, 131, 131, 156, 156, 163, 163, 168, 180, 184], "ζ = 1/4*": [51, 51, 66, 66, 66, 84, 87, 94, 94, 98, 105, 108, 108, 120, 120, 124, 124, 135, 143, 143, 148, 160, 160, 162, 166, 166, 191], "ζ = 1/2": [47, 59, 59, 68, 80, 80, 94, 96, 96, 101, 101, 112, 112, 112, 115, 127, 127, 128, 135, 135, 139, 144, 165, 165, 173, 173, 191]}}, "density_of_states": {"bin_width_cm-1": 10, "percent_of_modes": [0, 0, 1, 2, 1, 4, 4, 5, 7, 9, 11, 8, 12, 8, 6, 7, 9, 3, 1, 3], "percent_imaginary": 0.4}, "mean_frequency_cm-1": null, "zero_point_energy_meV_per_atom": null, "vibrational_entropy_J_per_K_mol_atoms": null, "isochoric_heat_capacity_J_per_K_mol_atoms": null}, "ground_state": {"method": "r²SCAN", "program": "our DFT code", "energy_above_hull_meV_per_atom": 6, "magnetic_order": "none"}, "notes_on_the_results": {"notes": ["There are imaginary modes at 1 of the 4 wavevectors that were calculated. The lowest calculated mode is 21i cm⁻¹ at L. It has 50% of its kinetic energy on Rh and 44% on In. Rh moves furthest. So the crystal, as calculated, would probably distort at 0 K, unless zero-point motion prevents it. Heat can make such a structure stable, which harmonic phonons can't show.", "The sums over the modes don't count as values, since they need every mode to be real. With every imaginary mode, which is 0.4% of all, taken as a real one of the same size, the sums over the zone give a mean frequency of 116 cm⁻¹, a zero-point energy of 21.7 meV per atom, and at 298 K an entropy of 41.5 and a heat capacity of 24.2 J/(K·mol of atoms).", "The remaining notes are on the crystal's structure and ground state.", "The crystal lies 6 meV per atom above another structure of this formula, one built by analogy with a form of LuRhIn, in space group Pnma."]}, "run_times": {"this_property": ["Our DFT code, r²SCAN single point, 2 runs (9 atoms): 43 s (432 k-points) and 65 s (1,024 k-points) on 4 vCPUs (Intel Xeon).", "Our DFT code, r²SCAN single point, 37 runs: from 12 s (9 atoms, 432 k-points) to 2.7 min (18 atoms, 512 k-points) on 16 vCPUs, summing to 36 min.", "phonopy, phonon spectrum and thermal properties from given force constants (9 atoms): 1 s on 4 vCPUs (Intel Xeon).", "phonopy, phonon density of states from given force constants (9 atoms): 2 s on 4 vCPUs (Intel Xeon).", "phonopy, phonon dispersion from given force constants (9 atoms): 2 s on 4 vCPUs (Intel Xeon).", "Together these used 9.8 vCPU-hours."]}}